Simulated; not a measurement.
{"formula": "Pd5Pt4Ag", "space_group": "P4/mmm", "property": "magnetocrystalline anisotropy and orbital moments", "method": {"name": "r²SCAN with spin–orbit coupling, in the projected form, by second variation, summed by tetrahedra", "program": "dft", "known_error": "On 20 ferromagnetic metals in our tests, given their measured structures and orders, it had the measured easy direction for 16 and the anisotropy constant within a factor of two for 10, but another order can reverse its sign. r²SCAN has no unique form for spins that can tilt. On 60 random magnets with small cells, in the DFT code but with smearing, older PAW data and coarser k-meshes, the spin–orbit part in its multicollinear form, which we trust less, differed from the projected form's by a median of 21%, and had the other sign for 6. In the projected form, second variation came within 10% of self-consistent runs for 56 of the 58 of those that had both."}, "notes": ["The anisotropy field is 2K/M, the magnetic hardness is √(K/μ₀M²), and the bound on the energy product is for a coercivity as large as that field.", "With so heavy an element, second variation can be a third off a self-consistent result.", "The anisotropy is for 0 K, and includes the dipolar energy. We haven't tested the orbital moments against measurements.", "An element's sites are numbered as they come in the structure."], "caution": "The crystal's structure or ground state is in some doubt; see the notes after the results.", "structure": {"cell": {"a": 2.773, "c": 19.843}, "sites": [["Pd", "1a", 0, 0, 0], ["Pd", "2g", 0, 0, 0.1979], ["Pd", "2g", 0, 0, 0.3957], ["Pt", "2h", 0.5, 0.5, 0.0992], ["Pt", "2h", 0.5, 0.5, 0.2965], ["Ag", "1d", 0.5, 0.5, 0.5]], "relaxed_in": "r²SCAN", "starting_structure": "a calculated one from the Alexandria database"}, "values": {"anisotropy_constant_MJ_per_m3": 0.71, "anisotropy_energy_meV_per_magnetic_atom": 0.096, "easy_axis": "c", "direction_is_clear_of_the_k_point_error": true, "anisotropy_field_T": 8.8, "magnetic_hardness_parameter": 4.64, "bound_on_the_energy_product_kJ_per_m3": 8, "spin_magnetisation_T": 0.2, "orbital_moments_μB": {"spins along c": {"Pd1": -0.004, "Pd2": -0.001, "Pd3": 0.009, "Pt1": 0.105, "Pt2": 0.083}, "spins along a": {"Pd1": -0.023, "Pd2": -0.026, "Pd3": -0.004, "Pt1": 0.141, "Pt2": 0.143}}}, "ground_state": {"method": "r²SCAN", "program": "dft", "energy_above_hull_meV_per_atom": 16, "magnetic_order": "ferromagnetic", "kind_of_order_is_decided_in_this_method": false}, "notes_on_the_results": {"notes": ["Spin–orbit coupling is added to the collinear state by second variation. In r²SCAN the spin moments within atomic spheres are Pd1 0.32, Pd2 0.36, Pd3 0.19, Pt1 0.36, Pt2 0.31 μB. The magnetic atoms are taken to be those of Pd1, Pd2, Pt1 and Pt2.", "The easy axis is c. Spins at right angles to it, along a, cost 0.096 meV per magnetic atom more, so K = 0.71 MJ/m³, to within about 0.06 from the k-points and how they are summed. Within the plane, a is easier than [110] by 0.010 meV per magnetic atom.", "In meV per magnetic atom, the energy along a less that along c is made of +0.099 from spin–orbit coupling in second variation with smearing, −0.003 from removing the smearing and +0.000 from the dipolar fields between the atoms (without a sample's shape). Half the change in each element's spin–orbit energy is Pd +0.020, Pt −0.212, Ag −0.002. That splits what two elements cause together equally between them, and would add up to the first part if second order were exact. Here the shares add up to −0.194, which is far from it, so they are at best a rough guide to which element causes the anisotropy.", "Orbital moments are means over a site's atoms, projected on orthogonalised (Löwdin) atomic orbitals, in second variation, and positive where parallel to the atom's spin.", "The dipolar part is summed over the spin density of the run without spin–orbit coupling. It leaves out each atom's field on itself, taking an atom to be all the points that lie nearest to it.", "In its projected form, r²SCAN sees the spin density only along the direction that is being tested, so a tilt of the spins away from that direction has no exchange field.", "By the DFT code's own check, second variation's spin–orbit part may be off even in sign, through terms of higher order in the coupling or too coarse a k-mesh.", "The finest k-mesh has 1,936 points. The directions' energies are summed on it by tetrahedra, which have no smearing but converge more slowly with the k-mesh. The density, the spin and orbital moments and the elements' shares have a Gaussian smearing of 0.1 eV. The PAW data and the cutoff, of 627 eV, are the defaults of the DFT code.", "The remaining notes are on the crystal's structure and ground state.", "The magnetic order is undecided, since the lowest states are too close to rank with confidence. DFT often gives a metal weak moments that the real one lacks, so this one's may not be real.", "The moments vanish in a run with spin–orbit coupling, so the magnetic order that is given may exist only without it."]}, "run_times": {"this_property": ["r²SCAN single point (10 atoms, 242 k-points, spin-polarised): 22 s on 4 vCPUs (Intel Xeon).", "NumPy and SciPy, dipolar sum over the spin density: 4 s on 4 vCPUs (Intel Xeon).", "r²SCAN single point with force-theorem magnetic anisotropy, continued from the converged state, 2 runs (10 atoms, 242 k-points, spin-polarised): 61 s and 2.9 min (1,936-point k-mesh for the non-self-consistent bands) on 4 vCPUs (Intel Xeon).", "Together these used 17 vCPU-minutes."]}}